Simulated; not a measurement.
{"what": "The passage of one Mn atom through monolayer 1H-MoTe₂ with two Te vacancies, one in each face and as close as they can be.", "series": ["Metals through monolayer 1H-MoTe₂ with two Te vacancies, one in each face and as close as they can be (the metal changes)", "Mn through openings in monolayer 1H-MoTe₂ (the opening changes)", "Mn through sheets with two chalcogen vacancies, one in each face and as close as they can be (the sheet changes)"], "method": "Plane-wave PAW DFT in our DFT code, with a smooth cutoff about 480 eV, Gaussian smearing of 0.01 eV, a dipole correction and a search for lower electronic states at each minimum and top. Structures, and every value that names no other method, are from r²SCAN+rVV10 on Γ alone, at its own lattice constant. The values of HSE06+rVV10, rev-vdW-DF2, RPBE are single points at those structures, and not their own minima or saddles. HSE06's rVV10 has our DFT code's own fitted damping. RPBE has no dispersion. Each value under energies includes the change that r²SCAN+rVV10 gave on a Γ-centred 3×3 k-mesh. The periodic cell is neutral, with one guest, and the sheet free-standing, with no substrate, metal film or field. Energies are static, with no zero-point or thermal terms, and with collinear spin and no spin–orbit coupling.", "search": "The learned potential PET-MAD-S 1.6 proposed the structures: it dropped the atom on up to ten spots of each face (or of one, where they're alike) and put it at 16 random places in the sheet, all within 2.6 Å of the defect's middle, and relaxed 11 ways through, of which 3 had their minima relaxed in DFT. The minima and tops given here were then relaxed in r²SCAN+rVV10, with every atom free and the cell fixed, the tops by a climbing elastic band. The atom was also dropped into the widest channel in r²SCAN+rVV10 itself. The path is the lowest over all those hops, which may be joined through copies by symmetry. Hops that looked far lower than the highest weren't climbed. No search was made for a path on which one of the sheet's atoms goes on in the guest's place, so a lower route may exist. Bands were split at their relaxed dips, which then count as stops.", "lab_check": "The barriers are unchecked, as we found no measured one for a metal's passage through a known opening. Against related measurements, mostly on supported sheets or bulk crystals, r²SCAN+rVV10 missed two of our marks. Taking a top under the free atom's energy plus 0.3 eV as passable, it gave 4 of 5 reported outcomes (3 of them inferred with DFT's help), but not the only one that was blocked, Au at bilayer silica. For K on graphene it gave a binding 46% (0.46 eV) stronger, and a height just over 7% lower, than those on graphite, against marks of 25% and 7%. It met our marks on 6 bond lengths in graphene's holes (1.2% off on average; 4 are EXAFS fits of N-doped carbon powders) and on adatoms' sites and magnetism (5 of 6 right, but not Co's site).", "known_errors": "The search can miss a lower path or minimum. A second one, with other random starts and twice the effort, moved 5 of 58 random cases' barriers by over 0.1 eV: one down by 0.4 eV (53%), and four up by 8 to 14%. Another learned potential led DFT to a barrier over 0.1 eV lower in 2 of 27 (by 4 to 5%), and to such a deeper minimum in 1 of 28 (by 7% of its binding). Cells about twice as large moved 10 barriers by 0.05 eV on average (1.5% of their mean, but 45% of the smallest), and their binding energies by up to 7%, though the cases that depend most on the k-mesh weren't among them. In 4 cases VASP, on the same structures, differed by up to 0.02 eV in the barrier (at most 8%) and up to 0.13 eV in the binding energy (29% of that one).", "definitions": "A minimum counts if the guest has pulled none of the sheet's atoms from its place and lies within 3.4 Å of the defect's axis, or else only where no other was found. A landing is the lowest such one that an atom dropped from that side relaxed into, which can lie within the sheet, or at which the proposed paths stopped at over 2.3 Å from the middle on that side, if the way from there has the same top. A barrier is the path's top over that landing, so it leaves out the energy to get away again afterwards. The binding energy is the free atom's and the empty sheet's, less that of the deepest minimum that counts, which needn't lie on the path. A height is over the sheet's middle plane, as that lies about the atom. The solid metal is Mn started in its antiferromagnetic γ form, which in r²SCAN+rVV10 slides to bcc. Where the atom slides on from such a landing, over humps of under 0.1 eV, to a minimum that still lies over 0.2 Å on its side, that is the landing instead.", "empty_sheet": {"cell": "Mo21Te40", "unstrained_lattice_constant_A": 3.54, "faces_are_alike": true, "widest_straight_channel_radius_to_the_nuclei_A": 1.87, "cell_moment_muB": {"r²SCAN+rVV10": 0.0, "HSE06+rVV10": 0.0, "rev-vdW-DF2": 0.0, "RPBE": 0.0}, "highest_filled_and_lowest_empty_level_from_the_upper_vacuum_eV": {"r²SCAN+rVV10": [-5.1, -4.03], "HSE06+rVV10": [-5.35, -3.89]}, "about": "This is the lowest form that was found from starts near the plain cut. One whose atoms have hopped to other sites could be lower.", "largest_move_as_the_opening_relaxed_A": 0.45}, "free_atom_moment_muB": {"r²SCAN+rVV10": 5.0, "HSE06+rVV10": 5.0, "rev-vdW-DF2": 5.0, "RPBE": 5.0}, "outcome": "From above the atom can stop at a height of 1.9 Å, but a way that never rises more than 0.1 eV above that leads on to a minimum that is 0.27 eV lower, in r²SCAN+rVV10 on the coarser k-mesh. So that minimum is taken as the landing. In r²SCAN+rVV10 the cell's moment is 3 μB at the upper landing and 1 at the top, so the barrier assumes that the spin changes freely on the way. In r²SCAN+rVV10 the opening holds the atom 2.1 eV more tightly than the perfect sheet does, so getting away costs more than passing.", "energies": {"barrier_from_above_eV": {"r²SCAN+rVV10": 1.01, "HSE06+rVV10": 1.02, "rev-vdW-DF2": 0.87, "RPBE": 0.98}, "binding_energy_eV": {"r²SCAN+rVV10": 2.92, "HSE06+rVV10": 2.73, "rev-vdW-DF2": 2.91, "RPBE": 2.38}, "top_over_the_free_atom_eV": {"r²SCAN+rVV10": -1.91, "HSE06+rVV10": -1.71, "rev-vdW-DF2": -2.04, "RPBE": -1.39}, "deepest_minimum_over_the_solid_metal_eV": {"r²SCAN+rVV10": 0.53}, "top_over_the_solid_metal_eV": {"r²SCAN+rVV10": 1.54}, "deepest_minimum_over_an_adatom_on_the_perfect_sheet_eV": {"r²SCAN+rVV10": -2.07, "HSE06+rVV10": -2.02, "rev-vdW-DF2": -2.34, "RPBE": -2.2}, "top_over_an_adatom_on_the_perfect_sheet_eV": {"r²SCAN+rVV10": -1.06, "HSE06+rVV10": -1.0, "rev-vdW-DF2": -1.47, "RPBE": -1.22}}, "agreement": {"barrier_from_above": "The 4 functionals span 0.15 eV (15% of r²SCAN+rVV10's value), and agree on the sign.", "binding_energy": "The 4 functionals span 0.54 eV (18% of r²SCAN+rVV10's value), and agree on the sign.", "top_over_the_free_atom": "The 4 functionals span 0.65 eV (34% of r²SCAN+rVV10's value), and agree on the sign."}, "rates": {"about": "log₁₀ of the passages a second of an atom at the upper landing, by Arrhenius's law with an assumed, and not calculated, attempt frequency of 10¹³ per second. It leaves out getting away on the far side, and the atom's leaving by easier ways.", "at_100_C": {"r²SCAN+rVV10": -0.6, "HSE06+rVV10": -0.8, "rev-vdW-DF2": 1.2, "RPBE": -0.2, "spread_in_decades": 2.0}, "at_400_C": {"r²SCAN+rVV10": 5.4, "HSE06+rVV10": 5.4, "rev-vdW-DF2": 6.5, "RPBE": 5.7, "spread_in_decades": 1.1}}, "landing_from_above": {"height_A": 1.92, "nearest_neighbours_A": {"Mo": [2.59, 2.59, 2.59]}, "guest_hirshfeld_moment_muB": 3.97, "guest_bader_charge_e": 0.52, "largest_move_of_a_sheet_atom_A": 0.14, "cell_moment_muB": {"r²SCAN+rVV10": 3.0, "HSE06+rVV10": 3.0, "rev-vdW-DF2": 3.0, "RPBE": 3.0}, "highest_filled_and_lowest_empty_level_from_the_upper_vacuum_eV": {"r²SCAN+rVV10": [-4.79, -3.88], "HSE06+rVV10": [-5.05, -3.7]}}, "top_of_the_path": {"height_A": 0.54, "nearest_neighbours_A": {"Mo": [2.33, 2.4, 2.84, 2.94], "Te": [2.74, 2.83]}, "guest_hirshfeld_moment_muB": 3.41, "guest_bader_charge_e": 0.35, "sheet_bonds_opened": ["Mo–Mo from 2.76 to 4.53 Å", "Mo–Mo from 2.76 to 4.02 Å"], "largest_move_of_a_sheet_atom_A": 1.13, "cell_moment_muB": {"r²SCAN+rVV10": 1.0, "HSE06+rVV10": 1.0, "rev-vdW-DF2": 1.0, "RPBE": 1.0}, "highest_filled_and_lowest_empty_level_from_the_upper_vacuum_eV": {"r²SCAN+rVV10": [-4.98, -4.53], "HSE06+rVV10": [-5.22, -4.47]}, "energy_of_bending_the_sheet_alone_eV": 2.35}, "path": {"about": "From above to below, in r²SCAN+rVV10, without the finer mesh. Energies count from the landing from above, and the images' include the smearing's entropy.", "steps": [{"minimum_eV": 0.0, "height_A": 1.92, "nearest_neighbours_A": {"Mo": [2.59, 2.59, 2.59]}}, {"hop": "climbed", "top_eV": 0.94, "images_height_A": [1.92, 1.87, 1.3, 0.54, 0.07, -0.0, -0.0], "images_eV": [0.0, 0.29, 0.69, 0.94, 0.68, 0.72, 0.45], "images_cell_moment_muB": [3.0, 3.0, 3.0, 1.0, 1.0, 3.0, 3.0]}, {"minimum_eV": 0.45, "height_A": -0.0, "nearest_neighbours_A": {"Mo": [2.38, 2.51, 2.62, 2.95], "Te": [2.72, 2.72, 2.77, 2.77]}}, {"hop": "a copy of another by symmetry", "top_eV": 0.94, "images_height_A": [0.0, 0.0, -0.07, -0.54, -1.3, -1.87, -1.92], "images_eV": [0.45, 0.72, 0.68, 0.94, 0.69, 0.29, 0.0], "images_cell_moment_muB": [3.0, 3.0, 1.0, 1.0, 3.0, 3.0, 3.0]}, {"minimum_eV": 0.0, "height_A": -1.92, "nearest_neighbours_A": {"Mo": [2.59, 2.59, 2.59]}}], "crosses_this_far_from_the_axis_A": 1.5, "higher_paths_tops_eV": [0.98, 1.39]}, "structures": {"about": "Cartesian positions in Å, from r²SCAN+rVV10, of the guest and of 24 of the sheet's atoms about its way.", "cell": [[15.928, 3.065, 0.0], [-10.619, 12.261, 0.0], [0.0, 0.0, 18.0]], "empty": ["Mo -1.38 0.81 0.00", "Mo -3.51 4.02 0.00", "Te -1.70 2.90 1.77", "Te -1.70 2.90 -1.77", "Mo 3.48 -2.01 0.00", "Mo 1.39 0.79 0.00", "Te 3.36 0.02 1.77", "Te 3.36 0.02 -1.77", "Mo 0.00 4.02 0.00", "Te 1.70 2.88 1.77", "Te 1.70 2.88 -1.77", "Te -5.28 -3.04 1.79", "Te -5.28 -3.04 -1.79", "Mo -1.73 -5.05 0.00", "Mo -3.48 -2.01 0.00", "Te -1.66 -2.92 1.77", "Te -1.66 -2.92 -1.77", "Mo -5.23 1.04 0.00", "Te -3.35 0.03 1.77", "Te -3.35 0.03 -1.77", "Mo 1.72 -5.05 0.00", "Mo -0.01 -1.60 0.00", "Te 1.65 -2.91 1.77", "Te 1.65 -2.91 -1.77"], "landing_from_above": ["Mn 0.00 0.00 1.91", "Mo -1.50 0.88 -0.01", "Mo -3.51 4.04 0.00", "Te -1.71 2.94 1.78", "Te -1.70 2.96 -1.80", "Mo 3.50 -2.02 0.00", "Mo 1.51 0.86 -0.01", "Te 3.40 0.01 1.78", "Te 3.41 -0.01 -1.80", "Mo 0.01 4.04 0.00", "Te 1.71 2.92 1.78", "Te 1.71 2.94 -1.79", "Te -5.29 -3.05 1.79", "Te -5.29 -3.05 -1.79", "Mo -1.74 -5.06 0.00", "Mo -3.50 -2.01 0.00", "Te -1.69 -2.95 1.78", "Te -1.71 -2.95 -1.80", "Mo -5.24 1.03 0.00", "Te -3.39 0.02 1.78", "Te -3.40 0.01 -1.79", "Mo 1.73 -5.06 0.00", "Mo -0.01 -1.74 -0.01", "Te 1.68 -2.94 1.78", "Te 1.69 -2.95 -1.79"], "top_of_the_path": ["Mn -0.99 -0.77 0.56", "Mo -1.45 1.54 0.06", "Mo -3.51 4.16 0.00", "Te -1.75 3.29 1.96", "Te -1.72 3.24 -1.92", "Mo 3.42 -2.10 -0.03", "Mo 1.14 1.18 0.03", "Te 3.16 0.01 1.70", "Te 3.16 0.05 -1.69", "Mo -0.03 4.21 0.02", "Te 1.64 3.05 1.84", "Te 1.62 3.04 -1.81", "Te -5.29 -3.04 1.82", "Te -5.27 -3.03 -1.77", "Mo -1.81 -5.11 -0.01", "Mo -3.43 -2.14 0.05", "Te -1.71 -3.14 1.92", "Te -1.78 -3.15 -1.91", "Mo -5.18 1.03 0.01", "Te -3.29 0.09 1.80", "Te -3.15 0.05 -1.61", "Mo 1.88 -5.18 -0.04", "Mo 0.13 -2.71 -0.06", "Te 1.88 -3.22 1.89", "Te 1.88 -3.19 -1.99"]}, "run_times": ["relaxation with r²SCAN+rVV10 in our DFT code (3 atoms): 9 s on 8 vCPUs (AMD EPYC).", "starting structures, relaxed by the learned potential PET-MAD-S 1.6 (61 atoms): 36 s on 4 vCPUs (AMD EPYC).", "r²SCAN+rVV10 relaxations in our DFT code, with searches for lower electronic states, 27 runs (61 to 62 atoms): 117 to 4,272 s each on 16 vCPUs (AMD EPYC, AMD EPYC 9755, Intel Xeon).", "a search for resting places and paths, by the learned potential PET-MAD-S 1.6 (62 atoms): 994 s on 8 vCPUs (AMD EPYC).", "r²SCAN+rVV10 climbing elastic band in our DFT code, with a search for lower electronic states at its top, 10 runs (62 atoms): 1,379 to 3,837 s each on 16 vCPUs (AMD EPYC, Intel Xeon).", "single points in our DFT code, with searches for lower electronic states, by r²SCAN+rVV10, rev-vdW-DF2, RPBE, 4 runs (1 to 62 atoms): 38 to 1,963 s each on 16 vCPUs (AMD EPYC, Intel Xeon 6975P-C).", "HSE06+rVV10 single point in our DFT code, started from r²SCAN+rVV10's, with searches for lower electronic states, 2 runs (62 atoms): 59 to 123 s each on one H100.", "single points in our DFT code, with searches for lower electronic states, by r²SCAN+rVV10 (61 atoms): 719 s on 16 vCPUs (Intel Xeon 6975P-C).", "HSE06+rVV10 single point in our DFT code, started from r²SCAN+rVV10's, with searches for lower electronic states, 2 runs (1 to 61 atoms): 14 to 52 s each on one H200.", "r²SCAN+rVV10 relaxation of the solid metal in our DFT code (2 atoms): 13 s on 8 vCPUs (AMD EPYC)."]}